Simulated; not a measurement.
{"formula": "C12H12CaN2O8", "space_group": "P2_1/c", "property": "point defect", "of": {"defect": "O vacancy", "site": ["O", "4e", 0.4643, 0.5794, 0.2809]}, "method": {"name": "HSE06 supercell at one k-point, with the atoms held where r²SCAN+rVV10 left them after a search in PBEsol, and corrected for its size", "program": "VASP 6.6.1, with our DFT code for the band gap and the permittivities, and pydefect 0.10.1 for the correction", "known_error": "Seven anion vacancies' levels were 0.5 eV from measured ones on average."}, "notes": ["VASP then ran HSE06 on one of the defect's structures and on the perfect cell, with the atoms held. Those are the states that were stable in r²SCAN or might become so, and the hybrid hasn't tested any other charge. The valence-band top is the perfect cell's highest level, moved by r²SCAN's step from its k-point to the true top, and the gap of 3.9 eV is HSE06's by our DFT code.", "The remaining notes are on the crystal's structure and ground state.", "The gap in r²SCAN+rVV10 is typically 20 to 30% too narrow, by our tests."], "caution": "Some of these results are doubtful; see the notes after them.", "structure": {"cell": {"a": 7.77, "b": 9.825, "c": 8.766, "beta": 94.91}, "sites": [["Ca", "2a", 0, 0, 0], ["C", "4e", 0.0897, 0.2065, 0.3138], ["C", "4e", 0.1868, 0.5147, 0.9429], ["C", "4e", 0.1997, 0.1265, 0.4317], ["C", "4e", 0.2775, 0.5825, 0.0618], ["C", "4e", 0.3117, 0.194, 0.5384], ["C", "4e", 0.4025, 0.1232, 0.6541], ["O", "4e", 0.018, 0.1435, 0.2015], ["O", "4e", 0.0753, 0.1681, 0.8372], ["O", "4e", 0.2962, 0.5661, 0.5414], ["O", "4e", 0.4643, 0.5794, 0.2809], ["N", "4e", 0.3818, 0.5131, 0.1665], ["H", "4e", 0.1031, 0.5725, 0.8611], ["H", "4e", 0.2718, 0.6913, 0.0805], ["H", "4e", 0.3266, 0.1968, 0.0331], ["H", "4e", 0.3515, 0.5767, 0.4452], ["H", "4e", 0.38, 0.5162, 0.6113], ["H", "4e", 0.4903, 0.1707, 0.7405]], "relaxed_in": "r²SCAN+rVV10", "starting_structure": "a measured one from the Crystallography Open Database"}, "values": {"host_band_gap_eV": 3.89, "stable_charges": [0], "transition_levels": []}, "ground_state": {"method": "r²SCAN+rVV10", "program": "our DFT code", "energy_above_hull_meV_per_atom": 266, "magnetic_order": "none"}, "notes_on_the_results": {"notes": ["Charges from +2 to −2 were calculated, in a supercell of 140 atoms whose images lie 11.2 Å apart. There, at one mean-value k-point, away from Γ, VASP relaxed nine defect structures with PBEsol, and then, with r²SCAN+rVV10, the best at each charge that the defect held. A relaxation stops, often at its first step in the second functional, once it is predicted to gain under 4 meV more in the first or 8 meV in the second, and that gain is counted. One that runs out of steps may have up to 50 meV left. The size correction (after Kumagai and Oba) uses a static permittivity of 3.4 to 5.4 by axis. Of three sites it is on the one that is lowest at a charge of 0, by 2.57 and 3.82 eV in PBEsol. Its other charges were started only there, and on another site its levels may differ. Of the four sites that O has, only three were calculated.", "The defect is neutral at every Fermi level, with no level found in the gap. No positive state was found to be stable in the gap. No negative state was found to be stable in the gap.", "Counting from the valence-band top, the study from r²SCAN+rVV10's energies, in the same gap, has no level in the gap.", "At a charge of 0, its nearest N (at first 1.32 Å away) moves about 0.2 Å inwards.", "HSE06 often makes so wide a gap too narrow, by a few tenths of an eV or, in the widest, by over 2 eV, so levels may lie further from one edge or both than is given, and one just inside the true gap may be missed."]}, "run_times": {"this_property": ["Our DFT code, r²SCAN single point, 2 runs (70 atoms): 8 s (16 k-points) and 21 s (60 k-points) on 16 vCPUs (AMD EPYC).", "Our DFT code, r²SCAN single point with band energies, 4 runs (70 atoms): from 15 s (16 k-points, bands at 26 k-points) to 30 s (16 k-points, bands at 69 k-points) on 16 vCPUs, summing to 82 s.", "Our DFT code, HSE06 single point with band energies (70 atoms, 8 k-points, bands at 3 k-points): 2.9 min on 32 vCPUs (Intel Xeon).", "Our DFT code, r²SCAN DFPT Γ-point phonons, permittivity and Born charges with their ground state (70 atoms, 16 k-points, further k-points of its own for the field's response): 5.0 min on 16 vCPUs (Intel Xeon).", "pydefect, finite-size charge corrections, 6 runs: 2 to 3 s each on 4 vCPUs, summing to 14 s.", "Its runs, timed or not, include those on the perfect crystal, and the semilocal search for the defect's structures."]}}